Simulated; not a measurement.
{"formula": "InAl3As4", "space_group": "P-43m", "property": "a dopant's or impurity's charge states, levels and formation energy", "of": {"defect": "Rh on Al's site"}, "series": ["Guests on Al's site in InAl3As4 (P-43m)", "Rh on Al's site in different crystals"], "results": {"r²SCAN": {"method": {"name": "r²SCAN supercell at one k-point, searched from several starting structures in PBEsol, corrected for its size, and set against HSE06's band edges, with the energies of the states that are stable or nearly so from a larger supercell of 96 atoms", "program": "VASP 6.6.1 for the supercells and the alignment of the band edges, and our DFT code for the host's permittivities, gap in HSE06 and competing phases, with our own scripts for the search, the relaxations and the size correction", "known_error": "As it's run here, against 33 measured levels of 4d and 5d metals on a site (21 in Si or Ge), this method was 0.18 eV off on average, or 14% of the gap (35% at worst), and mostly too high, where guessing mid-gap is 26% off. Any that it didn't find in the gap (5) count as at its edge. That passed our mark. The tests of the method as it's run here weren't blind: the calculation, and our rules for which values count, were refined after results on those cases had been seen, though nothing was fitted to them. Localised holes have come out as much as 0.8 eV too deep, which for Zn in Ga₂O₃ was 108% of the measured depth. Formation energies were checked only for 8 interstitial 3d metals in Si, and were 0.43 eV (16%) from measured ones on average, and mostly too low.", "formation_energies": "They are VASP's, all raised by 0.02 eV, which is our DFT code's difference from it on single points at a charge of 0, each with its own elements. That is because VASP's PAW files here are lighter."}, "values": {"host_band_gap_in_HSE06_eV": 2.15, "stable_charges": [2, 1, 0, -1, -2], "transition_levels": [{"charges": "+2/+1", "above_valence_band_eV": null, "below_conduction_band_eV": null}, {"charges": "+1/0", "rests_on": "the carrier's orbital in the distorted cell without it, which avoids self-interaction", "above_valence_band_eV": 0.65, "below_conduction_band_eV": 1.5, "kind": "hole localised at the defect"}, {"charges": "0/-1", "above_valence_band_eV": 1.2, "below_conduction_band_eV": 0.95}, {"charges": "-1/-2", "above_valence_band_eV": 1.84, "below_conduction_band_eV": 0.31}], "formation_energy_with_fermi_level_at_valence_band_top_eV": {"+2": 1.91, "+1": 2.05, "0": 2.69, "-1": 3.9, "-2": 5.74, "-3": 8.37}, "formation_energy_with_fermi_level_in_mid_gap_eV": 2.69, "growth_for_these_energies": {"favours_the_defect": "most", "chemical_potentials_from_elements_at_0_K_eV": {"Rh": -1.3, "Al": -1.03}, "in_equilibrium_with": ["the phases into which the crystal would decompose, in its place", "solid RhAs₃ from the Materials Project", "solid AlAs from the Materials Project", "solid RhAl from the Materials Project"]}, "unpaired_electrons": {"+2": 0, "+1": 1, "0": null, "-1": null, "-2": 2}}, "bader_charges": {"method": "Bader's partition of r²SCAN's density in our DFT code, on VASP's structures and spins, in units of e. They are usually much smaller than formal charges.", "by_the_cell's_charge": {"+2": {"guest": -0.02, "atom_that_it_replaces": 2.09, "nearest_neighbours": [{"element": "As", "count": 4, "mean_charge": -1.02, "in_the_perfect_crystal": -1.78}]}, "0": {"guest": -0.06, "atom_that_it_replaces": 2.09, "nearest_neighbours": [{"element": "As", "count": 4, "mean_charge": -1.21, "in_the_perfect_crystal": -1.78}]}, "−1": {"guest": 0.04, "atom_that_it_replaces": 2.09, "nearest_neighbours": [{"element": "As", "count": 4, "mean_charge": -1.36, "in_the_perfect_crystal": -1.78}]}, "−2": {"guest": -0.11, "atom_that_it_replaces": 2.09, "nearest_neighbours": [{"element": "As", "count": 4, "mean_charge": -1.41, "in_the_perfect_crystal": -1.78}]}}}, "second_code": {"method": "Our DFT code repeated the stable states in r²SCAN as single points on VASP's structures and spins, with its own PAW files and its own energies of the elements. It then searched each for a lower electronic state, with the spin free and the atoms held. The structures, the band edges, any change in a larger supercell and any hydrogen-like estimate are taken from the first calculation, so those aren't checked. For a localised carrier only the closed shell at its structure was repeated, since its energy is taken from that.", "levels_above_valence_band": {"(+1/0)": {"VASP_eV": 0.65, "dft_eV": 0.65, "difference_as_percent_of_the_gap": -0.1}, "(0/−1)": {"VASP_eV": 1.2, "dft_eV": 1.18, "difference_as_percent_of_the_gap": -1.1}, "(−1/−2)": {"VASP_eV": 1.84, "dft_eV": 1.84, "difference_as_percent_of_the_gap": 0.0}}, "formation_energy_from_the_elements_in_mid_gap": {"VASP_eV": 2.4, "dft_eV": 2.42, "difference_as_percent": 0.7}, "search_by_charge": {"+2": "It found no state more than 0.05 eV lower.", "0": "It found no state more than 0.05 eV lower.", "−1": "It found no state more than 0.05 eV lower.", "−2": "It found no state more than 0.05 eV lower."}}}, "HSE06": {"method": {"name": "HSE06 supercell at one k-point, with the atoms relaxed from where r²SCAN left them after a search in PBEsol, and corrected for its size, with r²SCAN's changes of energy in a larger supercell of 96 atoms", "program": "Our DFT code, after the semilocal runs in VASP 6.6.1, with our own scripts for the search, the relaxations and the size correction", "known_error": "As it's run here, against 33 measured levels of 4d and 5d metals on a site (21 in Si or Ge), this method was 0.12 eV off on average, or 10% of the gap (32% at worst), and mostly too high, where guessing mid-gap is 26% off. Any that it didn't find in the gap (6) count as at its edge. That passed our mark. The tests of the method as it's run here weren't blind: the calculation, and our rules for which values count, were refined after results on those cases had been seen, though nothing was fitted to them. It usually binds a localised hole less deeply than the study in r²SCAN does."}, "values": {"host_band_gap_eV": 2.15, "stable_charges": [1, 0, -1, -2], "transition_levels": [{"charges": "+1/0", "above_valence_band_eV": 0.49, "below_conduction_band_eV": 1.66}, {"charges": "0/-1", "above_valence_band_eV": 1.1, "below_conduction_band_eV": 1.05}, {"charges": "-1/-2", "above_valence_band_eV": 1.78, "below_conduction_band_eV": 0.37}], "capture_of_a_carrier": {"charge_before": 1, "captures": "electron", "zero_phonon_line_eV": 1.66, "relaxation_energy_eV": 0.14, "mean_phonon_energy_meV": 28, "huang_rhys_factor": 4.9, "classical_barrier_to_nonradiative_capture_eV": 4.25, "emission_peak_if_radiative_eV": 1.53, "emission_width_at_300_K_eV": 0.21}}}, "DD-RSH-CAM": {"method": {"name": "DD-RSH-CAM supercell at one k-point, with the atoms relaxed from where r²SCAN left them after a search in PBEsol, and corrected for its size, with r²SCAN's changes of energy in a larger supercell of 96 atoms", "program": "Our DFT code, after the semilocal runs in VASP 6.6.1, with our own scripts for the search, the relaxations and the size correction", "known_error": "As it's run here, against 31 measured levels of 4d and 5d metals on a site (21 in Si or Ge), this method was 0.17 eV off on average, or 13% of the gap (32% at worst), and mostly too high, where guessing mid-gap is 25% off. Any that it didn't find in the gap (6) count as at its edge. That passed our mark. It gave no value for 2 more. The tests of the method as it's run here weren't blind: the calculation, and our rules for which values count, were refined after results on those cases had been seen, though nothing was fitted to them. Localised holes have come out over 1 eV too deep, which for Li in MgO is over 150% of the measured depth."}, "values": {"host_band_gap_eV": 2.26, "stable_charges": [1, 0, -1, -2], "transition_levels": [{"charges": "+1/0", "above_valence_band_eV": 0.54, "below_conduction_band_eV": 1.72}, {"charges": "0/-1", "above_valence_band_eV": 0.91, "below_conduction_band_eV": 1.35}, {"charges": "-1/-2", "above_valence_band_eV": 1.88, "below_conduction_band_eV": 0.38}], "capture_of_a_carrier": {"charge_before": 1, "captures": "electron", "zero_phonon_line_eV": 1.72, "relaxation_energy_eV": 0.14, "mean_phonon_energy_meV": 26, "huang_rhys_factor": 5.6, "classical_barrier_to_nonradiative_capture_eV": 4.28, "emission_peak_if_radiative_eV": 1.57, "emission_width_at_300_K_eV": 0.21}}}}, "agreement": "The functionals r²SCAN, HSE06 and DD-RSH-CAM agree that this defect can turn positive (a donor level) or negative (an acceptor level), but not on its charges: in r²SCAN it is stable at a charge of +2, +1, 0, −1 and −2; in HSE06 and DD-RSH-CAM at +1, 0, −1 and −2. A level counts here however deep it is, and needn't dope the crystal. Of the levels that can be compared, (0/−1) differs most: r²SCAN, HSE06 and DD-RSH-CAM put it 56%, 51% and 40% of the way up their gaps, and differ by 16% of the gap. Levels that aren't settled in r²SCAN are left out of this comparison, and may differ more. These results aren't independent: the hybrids start from r²SCAN's structures and spins, or from each other's, and try no other charge, and r²SCAN takes HSE06's band edges.", "formation_energy_from_the_elements_in_mid_gap": {"about": "The guest comes from its element at 0 K, and any atom that it replaces returns to its own, so no compound limits their chemical potentials. The Fermi level is in the middle of HSE06's gap, and each method has its own lowest charge there. The elements have r²SCAN's structures and magnetic orders in each method, but for weak moments and moves worth under 0.05 eV, and any change that r²SCAN found in a larger supercell is added in each. Unless it's noted otherwise, the r²SCAN and rev-vdW-DF2 values are VASP's, shifted by our DFT code's difference from it on single points in r²SCAN. The HSE06 value comes from the same code and supercells as its levels, with no dispersion forces. The rev-vdW-DF2 value comes from single points in VASP on r²SCAN's structures and spins, at each charge within 0.5 eV of the lowest in r²SCAN. HSE06's and rev-vdW-DF2's formation energies haven't been checked against measurements. HSE06's value rests on elemental Rh, and a hybrid is poorly suited to a metal with partly filled d bands.", "r²SCAN": {"program": "VASP, shifted towards our DFT code", "charge": 0, "energy_eV": 2.42}, "HSE06": {"program": "our DFT code", "charge": 0, "energy_eV": 2.09, "by_charge_with_fermi_level_at_valence_band_top_eV": {"+1": 1.6, "0": 2.09, "−1": 3.19, "−2": 4.97}}, "rev-vdW-DF2": {"program": "VASP, shifted towards our DFT code", "charge": 0, "energy_eV": 2.28}, "agreement": {"on_the_sign": "they agree", "spread_eV": 0.33, "spread_as_percent_of_the_mean_size": 15}}, "explaining_quantities": {"about": "These are for the first supercell, and the charges that came out stable, except those whose energy is only an estimate. Each functional relaxes from the last one's structure, and stops once it's predicted to gain under 8 meV more (16 in r²SCAN, after its first step), so distances may be a few hundredths of an Å off its own minimum, or still the last one's. One k-point can split bonds that should be equal, by as much as 6% for a soft centre in a narrow gap, and so a splitting of that size doesn't show a real distortion. A guest's move off its site may be false too. Orbitals are Kohn–Sham ones at the supercell's one k-point, which misses the band edges, and count from that functional's own valence-band top with no correction for the cell's charge, so they aren't transition levels. The nearest atoms needn't all be bonded.", "host_band_edges_on_r²SCAN's_structure_with_the_mean_potentials_aligned": {"r²SCAN": {"valence_band_top_eV": 0.0, "conduction_band_bottom_eV": 1.87}, "HSE06": {"valence_band_top_eV": -0.21, "conduction_band_bottom_eV": 1.94}}, "host_static_permittivity_in_r²SCAN_principal_values": [11.2, 11.2, 11.2], "r²SCAN": {"moments_and_shares": "within VASP's atomic spheres", "nearest_atoms_of_the_replaced_atom_Å": {"As": [2.47, 2.47, 2.47, 2.47]}, "by_charge": {"+2": {"nearest_atoms_Å": {"As": [2.39, 2.39, 2.39, 2.4]}, "guest_off_its_site_Å": 0.02, "largest_move_of_a_host_atom_Å": 0.1, "the_cell's_moment_μB": 0, "highest_filled_orbital": {"eV": -0.46, "percent_on_the_guest": 14}, "lowest_empty_orbital": {"eV": 0.21, "percent_on_the_guest": 44}}, "+1": {"nearest_atoms_Å": {"As": [2.41, 2.41, 2.41, 2.42]}, "guest_off_its_site_Å": 0.03, "largest_move_of_a_host_atom_Å": 0.13, "percent_of_the_trapped_carrier_on_the_guest": 56}, "0": {"is_settled": false, "nearest_atoms_Å": {"As": [2.41, 2.42, 2.42, 2.42]}, "guest_off_its_site_Å": 0.12, "largest_move_of_a_host_atom_Å": 0.19, "the_cell's_moment_μB": 0, "highest_filled_orbital": {"eV": 0.46, "percent_on_the_guest": 56}, "lowest_empty_orbital": {"eV": 1.04, "percent_on_the_guest": 52}}, "-1": {"is_settled": false, "nearest_atoms_Å": {"As": [2.46, 2.46, 2.46, 2.46]}, "guest_off_its_site_Å": 0.01, "largest_move_of_a_host_atom_Å": 0.04, "the_cell's_moment_μB": 3, "moment_on_the_guest_μB": 1.49, "highest_filled_orbital": {"eV": 0.7, "percent_on_the_guest": 46}, "lowest_empty_orbital": {"eV": 1.29, "percent_on_the_guest": 68}}, "-2": {"nearest_atoms_Å": {"As": [2.44, 2.44, 2.45, 2.45]}, "guest_off_its_site_Å": 0.09, "largest_move_of_a_host_atom_Å": 0.12, "the_cell's_moment_μB": 2, "moment_on_the_guest_μB": 1.07, "highest_filled_orbital": {"eV": 1.25, "percent_on_the_guest": 69}, "lowest_empty_orbital": {"eV": 1.92, "percent_on_the_guest": 65}}}}, "HSE06": {"moments_and_shares": "Hirshfeld's and Voronoi's, in our DFT code", "nearest_atoms_of_the_replaced_atom_Å": {"As": [2.47, 2.47, 2.47, 2.47]}, "by_charge": {"+1": {"nearest_atoms_Å": {"As": [2.4, 2.4, 2.4, 2.41]}, "guest_off_its_site_Å": 0.03, "largest_move_of_a_host_atom_Å": 0.14, "the_cell's_moment_μB": 1, "moment_on_the_guest_μB": 0.49, "highest_filled_orbital": {"eV": -0.09, "percent_on_the_guest": 18}, "lowest_empty_orbital": {"eV": 0.89, "percent_on_the_guest": 38}}, "0": {"nearest_atoms_Å": {"As": [2.4, 2.41, 2.41, 2.41]}, "guest_off_its_site_Å": 0.14, "largest_move_of_a_host_atom_Å": 0.21, "the_cell's_moment_μB": 0, "highest_filled_orbital": {"eV": 0.23, "percent_on_the_guest": 28}, "lowest_empty_orbital": {"eV": 1.45, "percent_on_the_guest": 34}}, "-1": {"nearest_atoms_Å": {"As": [2.46, 2.46, 2.46, 2.46]}, "guest_off_its_site_Å": 0.01, "largest_move_of_a_host_atom_Å": 0.04, "the_cell's_moment_μB": 3, "moment_on_the_guest_μB": 1.64, "highest_filled_orbital": {"eV": 0.51, "percent_on_the_guest": 24}, "lowest_empty_orbital": {"eV": 1.79, "percent_on_the_guest": 47}}, "-2": {"nearest_atoms_Å": {"As": [2.44, 2.44, 2.46, 2.46]}, "guest_off_its_site_Å": 0.12, "largest_move_of_a_host_atom_Å": 0.11, "the_cell's_moment_μB": 2, "moment_on_the_guest_μB": 1.19, "highest_filled_orbital": {"eV": 0.99, "percent_on_the_guest": 43}, "lowest_empty_orbital": {"eV": 2.48, "percent_on_the_guest": 34}}}}, "DD-RSH-CAM": {"moments_and_shares": "Hirshfeld's and Voronoi's, in our DFT code", "nearest_atoms_of_the_replaced_atom_Å": {"As": [2.47, 2.47, 2.47, 2.47]}, "by_charge": {"+1": {"nearest_atoms_Å": {"As": [2.4, 2.4, 2.4, 2.41]}, "guest_off_its_site_Å": 0.02, "largest_move_of_a_host_atom_Å": 0.14, "the_cell's_moment_μB": 1, "moment_on_the_guest_μB": 0.65, "highest_filled_orbital": {"eV": -0.17, "percent_on_the_guest": 13}, "lowest_empty_orbital": {"eV": 1.12, "percent_on_the_guest": 26}}, "0": {"nearest_atoms_Å": {"As": [2.4, 2.4, 2.41, 2.41]}, "guest_off_its_site_Å": 0.15, "largest_move_of_a_host_atom_Å": 0.22, "the_cell's_moment_μB": 0, "highest_filled_orbital": {"eV": 0.13, "percent_on_the_guest": 23}, "lowest_empty_orbital": {"eV": 1.62, "percent_on_the_guest": 33}}, "-1": {"nearest_atoms_Å": {"As": [2.48, 2.48, 2.48, 2.48]}, "guest_off_its_site_Å": 0.01, "largest_move_of_a_host_atom_Å": 0.04, "the_cell's_moment_μB": 3, "moment_on_the_guest_μB": 1.84, "highest_filled_orbital": {"eV": 0.35, "percent_on_the_guest": 18}, "lowest_empty_orbital": {"eV": 2.12, "percent_on_the_guest": 46}}, "-2": {"nearest_atoms_Å": {"As": [2.46, 2.46, 2.5, 2.51]}, "guest_off_its_site_Å": 0.22, "largest_move_of_a_host_atom_Å": 0.14, "the_cell's_moment_μB": 2, "moment_on_the_guest_μB": 1.39, "highest_filled_orbital": {"eV": 0.82, "percent_on_the_guest": 24}, "lowest_empty_orbital": {"eV": 2.72, "percent_on_the_guest": 10}}}}}, "structure": {"host": {"relaxed_in": "r²SCAN", "relaxed_by": "our DFT code", "cell": {"a": 5.781}, "sites": [["In", "1a", 0, 0, 0], ["Al", "3c", 0, 0.5, 0.5], ["As", "4e", 0.2605, 0.2605, 0.2605]], "starting_structure": "an ordered model of a disordered alloy, made by putting other elements into a structure from the Materials Project or the Crystallography Open Database and relaxing it with the learned potential PET-OMat"}, "defect_in_r²SCAN": {"supercell_vectors_Å": [[-5.781, -5.781, 5.781], [-5.781, 5.781, 5.781], [-5.781, 0.0, -11.561]], "the_16_nearest_atoms_from_the_guest_by_charge_Å": {"+2": [["As", 1.49, 1.33, 1.31], ["As", -1.47, 1.33, -1.33], ["As", 1.48, -1.32, -1.34], ["As", -1.48, -1.33, 1.33], ["In", 0.07, -2.88, 2.86], ["In", -0.01, 2.89, 2.87], ["In", -0.05, -2.87, -2.89], ["Al", -2.9, -2.89, -0.07], ["In", 0.03, 2.89, -2.91], ["Al", -2.9, 0.06, 2.9], ["Al", 2.91, -2.89, 0.05], ["Al", -2.9, 2.91, 0.05], ["Al", 2.93, -0.06, 2.89], ["Al", -2.91, -0.06, -2.91], ["Al", 2.91, 0.06, -2.92], ["Al", 2.92, 2.92, -0.07]], "+1": [["As", 1.54, 1.34, 1.28], ["As", -1.53, 1.35, -1.29], ["As", 1.56, -1.27, -1.33], ["As", -1.56, -1.28, 1.34], ["In", 0.05, -2.79, 2.82], ["In", -0.03, -2.78, -2.83], ["In", 0.02, 2.87, 2.83], ["In", 0.0, 2.87, -2.84], ["Al", -2.93, -2.85, -0.03], ["Al", 2.95, -2.85, 0.02], ["Al", -2.92, -0.01, -2.88], ["Al", 2.94, -0.01, 2.87], ["Al", -2.93, 0.08, 2.9], ["Al", 2.94, 0.07, -2.91], ["Al", -2.92, 2.94, 0.06], ["Al", 2.93, 2.94, -0.07]], "0, not settled": [["As", 1.64, -1.16, -1.34], ["As", -1.64, -1.16, 1.35], ["As", 1.54, 1.39, 1.24], ["As", -1.54, 1.4, -1.23], ["In", 0.02, -2.66, 2.77], ["In", -0.01, -2.66, -2.78], ["In", 0.04, 2.91, 2.79], ["In", -0.04, 2.91, -2.79], ["Al", -2.97, -2.75, 0.01], ["Al", 2.97, -2.75, -0.01], ["Al", -2.93, 0.1, -2.84], ["Al", 2.94, 0.09, 2.85], ["Al", 2.99, 0.14, -2.92], ["Al", -2.98, 0.14, 2.93], ["Al", 2.93, 3.0, -0.05], ["Al", -2.93, 3.0, 0.06]], "-1, not settled": [["As", 1.51, -1.37, -1.37], ["As", -1.51, -1.37, 1.37], ["As", 1.52, 1.38, 1.36], ["As", -1.5, 1.38, -1.37], ["In", 0.03, 2.88, 2.86], ["In", -0.02, -2.88, 2.87], ["In", -0.02, 2.88, -2.88], ["In", 0.03, -2.88, -2.88], ["Al", -2.89, -0.02, 2.88], ["Al", -2.88, 0.02, -2.89], ["Al", 2.89, 0.02, 2.88], ["Al", -2.89, -2.88, 0.02], ["Al", 2.89, -0.01, -2.88], ["Al", -2.88, 2.9, -0.02], ["Al", 2.9, -2.88, -0.03], ["Al", 2.89, 2.9, 0.01]], "-2": [["As", 1.58, -1.26, -1.36], ["As", -1.57, -1.26, 1.38], ["As", -1.52, 1.41, -1.3], ["As", 1.52, 1.4, 1.31], ["In", 0.05, -2.75, -2.82], ["In", -0.04, -2.75, 2.83], ["In", -0.05, 2.91, -2.81], ["Al", -2.92, -2.8, 0.07], ["In", 0.06, 2.91, 2.82], ["Al", 2.93, -2.8, -0.05], ["Al", -2.89, 0.12, -2.85], ["Al", 2.9, 0.12, 2.87], ["Al", 2.94, 0.05, -2.87], ["Al", -2.93, 0.04, 2.89], ["Al", 2.89, 2.96, 0.03], ["Al", -2.89, 2.96, -0.01]]}}}, "notes": {"on all the methods": ["Charges from +2 to −4 were calculated, in a supercell of 48 atoms whose images lie 10.0 Å apart. There, at one mean-value k-point, away from Γ, VASP relaxed 69 defect structures with PBEsol, and then, with r²SCAN, the best at each charge that the defect held. A relaxation stops, often at its first step in the second functional, once it is predicted to gain under 4 meV more in the first or 8 meV in the second (16 after its first step), and that gain is counted. One that runs out of steps may have up to 50 meV left. The size correction (after Kumagai and Oba) uses a static permittivity of 11.2. Of the structures in PBEsol, 40 began from random distortions, at charges of +2, +1, 0, −1, −2 and −3. Where PBEsol left other forms near the best there, the lowest few were relaxed in r²SCAN too. That stage found no clearly lower state that is counted.", "An electron that might trap itself beside it wasn't sought.", "Only the nearest neighbours are listed, so longer bonds may be left out.", "Every value leaves out spin–orbit coupling, which in r²SCAN narrows the host's gap by 0.10 eV (5%).", "The host was relaxed with its symmetry kept. On a coarser k-mesh that both codes took, VASP's gap with the supercell's PAW files differs from our DFT code's in HSE06 by +0.001 eV (+0.0%), and in DD-RSH-CAM by +0.015 eV (+0.7%).", "DD-RSH-CAM's share of exact exchange comes from the electronic permittivity in r²SCAN, and wasn't made self-consistent. Fitted to the screening in the random-phase approximation on r²SCAN's bands, its inverse range is 1.19 Å⁻¹.", "The search can still miss a lower structure. In 91 settled defects of a random sample, twelve further random starting structures at each charge that they held lowered the least energy at some Fermi level by over 0.1 eV in 11, in r²SCAN's first supercell. The median of those falls was 0.4 eV (17% of the gap), and the largest 1.9 eV. Counting unstable charges too, 27 of 424 states fell by over 0.1 eV. This record's values include no such further random structures.", "To scale any error here, 0.1 eV is 4.6% of this crystal's gap in HSE06. The tests and other runs of ours that the methods' notes cite mostly used earlier builds of the programs."], "on r²SCAN": ["Aligned by the mean electrostatic potential, HSE06's valence-band top lies 0.21 eV below r²SCAN's, and its conduction-band bottom 0.07 eV above r²SCAN's, whose gap is 1.87 eV with the supercell's settings. Unless it is said below, a deep level stays put while those edges move, so its depth changes by that edge's shift.", "With r²SCAN, VASP also relaxed the states that are stable or nearly so in a larger supercell, of 96 atoms whose images lie 14.2 Å apart, and corrected them likewise. That changed their energies by −0.25 eV at +2, −0.11 eV at +1, −0.10 eV at +1 with the hole trapped, −0.03 eV at 0, −0.04 eV at −1 and −0.04 eV at −2. The results include those changes, while the structures and the relaxation that follows a capture are the first cell's. Any other charge takes the change of the nearest one that was repeated without a trapped carrier. Counting from the valence-band top, the first cell alone gave (+1/0) at 0.58 eV; (0/−1) at 1.21 eV; (−1/−2) at 1.84 eV.", "The level (+2/+1) isn't settled, since if the localised hole comes out too deep, it comes out too near the valence band. The crossing (+2/0) doesn't depend on that, and lies 0.39 eV above the valence-band top. At the level (+1/0) the hole is localised on a single Rh (one with 4 As neighbours). Its energy is taken from the orbital that it empties, in the distorted cell with that orbital filled, since r²SCAN would spread it out, and moves with the valence-band top from r²SCAN to HSE06.", "At a charge of 0, it has 4 As at 2.42 Å, where Al had 4 As at 2.47 Å. At a charge of −1, with three unpaired electrons and 72% of the atoms' spin on one Rh, it has 4 As at 2.46 Å, where Al had 4 As at 2.47 Å. At a charge of +2, it has 4 As at 2.39 Å, where Al had 4 As at 2.47 Å. At a charge of −2, with two unpaired electrons and 75% of the atoms' spin on one Rh, it has 4 As at 2.44 Å, where Al had 4 As at 2.47 Å. At a charge of +1 the defect has the localised hole. 56% of its orbital is on one Rh. The Rh's 4 bonds to As, of 2.42 Å, shorten by 0.01 Å.", "These energies put the crystal 11 meV per atom above its competing phases of other formulas, which is within the functional's error, so it is taken as level with them, which narrows the chemical potentials' range or fixes them.", "The following capture's numbers are only for information, and aren't settled, since the carrier is loosely trapped, and in an earlier test in GaN such a one's emission came out 0.8 eV too low, or 23% of its gap. At a charge of +1 the defect can capture an electron from the conduction-band bottom, which frees 1.50 eV. The atoms then move, by 2.4 amu^½ Å in mass-weighted distance, and give 0.12 eV to phonons, so the emission peaks at 1.38 eV. Of that relaxation, 0.04 eV is the correction for the cell's size, mostly for the ions' polarisation beyond it. The motion and its forces are only those within the cell. By the forces that set off that motion, the phonons' mean energy is 28 meV, and so the Huang–Rhys factor is 4.4. That makes the band 0.14 eV wide at half its height in the cold, and 0.20 eV at 300 K. The two states' parabolas cross 3.8 eV up, which is the classical barrier to capture without light. Any error in HSE06's gap passes into these energies.", "Where Rh has a partly filled d or f shell, its levels are less sure, since r²SCAN misplaces such a shell. The spin isn't settled, since in the first supercell, with two unpaired electrons the charge of 0 lies only about 0.09 eV higher than with none; and with one unpaired electron the charge of −1 lies only about 0.03 eV higher than with three.", "These numbers aren't settled, and are only for information. Counted from the valence-band top, the runs put the level (+2/+1) at 0.13 eV.", "With the Fermi level at the valence-band top, the formation energy is 11.38 eV at a charge of −4. By these runs that charge is never stable, and in a larger cell the defect may not keep it.", "In GaN, two holes that spread as far over their neighbours as this one still came out about 0.2 eV too deep, or 6% of its gap, in the larger supercell. The charge +1 is stable by only 0.26 eV, which is within this method's error, so it may not be stable at all.", "The chemical potentials rest on energies at 0 K in r²SCAN, by our DFT code, of the elements, the host and any competing phases, each relaxed within its symmetry and searched for lower magnetic states in small cells. Those phases were picked from lists of known and predicted crystals by earlier calculations and learned potentials' estimates, so one may have been missed. Unmeasured cells that seem to be only the host with a little of the guest weren't counted."], "on HSE06": ["Our DFT code then relaxed the perfect cell and eleven of the defect's structures in HSE06, on the same lattice. The perfect cell's atoms moved by up to 0.01 Å, which gained 0.00 eV, and the defect's structures were given the same moves beforehand. The valence-band top and the gap of 2.15 eV are HSE06's by our DFT code for the crystal's own cell, whose atoms were relaxed likewise, but on a k-mesh and with its symmetry kept. That hardly changed the gap.", "At each structure's end our DFT code searched for a lower electronic state, with the net spin free. The atoms were held in that search, so it can miss a state that is lower only once they have moved. For the states that count it found none more than 0.03 eV lower.", "With r²SCAN, VASP also relaxed the states that are stable or nearly so in a larger supercell, of 96 atoms whose images lie 14.2 Å apart, and corrected them likewise. That changed their energies by −0.25 eV at +2, −0.10 eV at +1, −0.03 eV at 0, −0.04 eV at −1 and −0.04 eV at −2. HSE06 wasn't run in that cell, and its energies at those charges are given the same changes. Any other charge takes the change of the nearest one that was repeated without a trapped carrier. Where its own hole is spread and not trapped, that state takes the change of the one without it.", "As the Fermi level rises through the gap, the defect's charge goes from +1 to 0, then −1, then −2. (+1/0) lies 0.49 eV above the valence-band top and 1.66 eV below the conduction-band bottom. (0/−1) lies 1.10 eV above the valence-band top and 1.05 eV below the conduction-band bottom. (−1/−2) lies 1.78 eV above the valence-band top and 0.37 eV below the conduction-band bottom.", "Counting from the valence-band top, the study from r²SCAN's energies, in the same gap, has (+2/+1) unsettled at 0.13 eV; (+1/0) at 0.65 eV; (0/−1) at 1.20 eV; (−1/−2) at 1.84 eV. That study's energy at a charge of +1 isn't plain r²SCAN's, whose self-interaction tends to spread a carrier. The trapped hole's energy is taken from its orbital, as calculated in the same structure without that carrier.", "At a charge of 0, it has 4 As at 2.41 Å, where Al had 4 As at 2.47 Å. At a charge of +1, with one unpaired electron and 49% of the atoms' spin on one Rh, it has 4 As at 2.40 Å, where Al had 4 As at 2.47 Å. At a charge of −1, with three unpaired electrons and 55% of the atoms' spin on one Rh, it has 4 As at 2.46 Å, where Al had 4 As at 2.47 Å. At a charge of −2, with two unpaired electrons and 60% of the atoms' spin on one Rh, it has 4 As at 2.45 Å, where Al had 4 As at 2.47 Å.", "The defect's own relaxation in HSE06 gained 0.01 eV at +2, 0.01 eV at +1, 0.01 eV at 0, 0.01 eV at −1, 0.01 eV at −2, 0.01 eV at −3 and 0.01 eV at −4. With self-interaction taken out, the study in r²SCAN traps a hole 0.65 eV from the valence-band top, at a charge of +1. Methods can differ by half an eV or more on such a carrier, even on one structure.", "At a charge of +1 the defect can capture an electron from the conduction-band bottom, which frees 1.66 eV. The atoms then move, by 2.7 amu^½ Å in mass-weighted distance, and give 0.14 eV to phonons, so the emission peaks at 1.53 eV. Of that relaxation, 0.04 eV is the correction for the cell's size, mostly for the ions' polarisation beyond it. The motion and its forces are only those within the cell. By the forces that set off that motion, the phonons' mean energy is 28 meV, and so the Huang–Rhys factor is 4.9. That makes the band 0.14 eV wide at half its height in the cold, and 0.21 eV at 300 K. The two states' parabolas cross 4.2 eV up, which is the classical barrier to capture without light. Any error in HSE06's gap passes into these energies. Stiff modes rule the phonons' mean energy, so the Huang–Rhys factor is a lower bound. This isn't the light of a transition within Rh's own d or f shells, which wasn't calculated. This hybrid's light, as it's calculated here, wasn't checked against measurement.", "Where Rh has a partly filled d or f shell, its levels are less sure, since its starting structures and spins come from semilocal functionals, and a hybrid too can misplace such a shell."], "on DD-RSH-CAM": ["Our DFT code then relaxed the perfect cell and eleven of the defect's structures in DD-RSH-CAM, on the same lattice. The perfect cell's atoms hardly moved. The valence-band top and the gap of 2.26 eV are DD-RSH-CAM's by our DFT code for the crystal's own cell, whose atoms were relaxed likewise, but on a k-mesh and with its symmetry kept. That hardly changed the gap. DD-RSH-CAM's share of exact exchange falls from 100% at short range to 11% at long range, which is the inverse of the crystal's electronic permittivity, and is half way between at 0.4 Å.", "At each structure's end our DFT code searched for a lower electronic state, with the net spin free. The atoms were held in that search, so it can miss a state that is lower only once they have moved. For the states that count it found none more than 0.03 eV lower.", "With r²SCAN, VASP also relaxed the states that are stable or nearly so in a larger supercell, of 96 atoms whose images lie 14.2 Å apart, and corrected them likewise. That changed their energies by −0.25 eV at +2, −0.10 eV at +1, −0.03 eV at 0, −0.04 eV at −1 and −0.04 eV at −2. DD-RSH-CAM wasn't run in that cell, and its energies at those charges are given the same changes. Any other charge takes the change of the nearest one that was repeated without a trapped carrier. Where its own hole is spread and not trapped, that state takes the change of the one without it.", "As the Fermi level rises through the gap, the defect's charge goes from +1 to 0, then −1, then −2. (+1/0) lies 0.54 eV above the valence-band top and 1.72 eV below the conduction-band bottom. (0/−1) lies 0.91 eV above the valence-band top and 1.35 eV below the conduction-band bottom. (−1/−2) lies 1.88 eV above the valence-band top and 0.38 eV below the conduction-band bottom.", "Counting from the valence-band top, the study from r²SCAN's energies, in HSE06's gap of 2.2 eV, has (+2/+1) unsettled at 0.13 eV; (+1/0) at 0.65 eV; (0/−1) at 1.20 eV; (−1/−2) at 1.84 eV. That puts (+1/0) 1.50 eV, (0/−1) 0.95 eV and (−1/−2) 0.31 eV below HSE06's conduction-band bottom. That study's energy at a charge of +1 isn't plain r²SCAN's, whose self-interaction tends to spread a carrier. The trapped hole's energy is taken from its orbital, as calculated in the same structure without that carrier.", "At a charge of 0, it has 4 As at 2.40 Å, where Al had 4 As at 2.47 Å. At a charge of +1, with one unpaired electron and 63% of the atoms' spin on one Rh, it has 4 As at 2.40 Å, where Al had 4 As at 2.47 Å. At a charge of −1, with three unpaired electrons and 61% of the atoms' spin on one Rh, it has 4 As at 2.48 Å, where Al had 4 As at 2.47 Å. At a charge of −2, with two unpaired electrons and 69% of the atoms' spin on one Rh, it has 4 As at 2.46 to 2.51 Å, where Al had 4 As at 2.47 Å.", "The defect's own relaxation in DD-RSH-CAM gained 0.01 eV at +2, 0.00 eV at +1, 0.01 eV at 0, 0.01 eV at −1, 0.04 eV at −2, 0.01 eV at −3 and 0.01 eV at −4. With self-interaction taken out, the study in r²SCAN traps a hole 0.65 eV from the valence-band top, at a charge of +1. Methods can differ by half an eV or more on such a carrier, even on one structure.", "At a charge of +1 the defect can capture an electron from the conduction-band bottom, which frees 1.72 eV. The atoms then move, by 2.9 amu^½ Å in mass-weighted distance, and give 0.14 eV to phonons, so the emission peaks at 1.57 eV. Of that relaxation, 0.04 eV is the correction for the cell's size, mostly for the ions' polarisation beyond it. The motion and its forces are only those within the cell. By the forces that set off that motion, the phonons' mean energy is 26 meV, and so the Huang–Rhys factor is 5.6. That makes the band 0.14 eV wide at half its height in the cold, and 0.21 eV at 300 K. The two states' parabolas cross 4.3 eV up, which is the classical barrier to capture without light. Any error in DD-RSH-CAM's gap passes into these energies. Stiff modes rule the phonons' mean energy, so the Huang–Rhys factor is a lower bound. This isn't the light of a transition within Rh's own d or f shells, which wasn't calculated. This hybrid's light, as it's calculated here, wasn't checked against measurement.", "Where Rh has a partly filled d or f shell, its levels are less sure, since its starting structures and spins come from semilocal functionals, and a hybrid too can misplace such a shell."]}, "run_times": ["HSE06 single point, with a search for lower states, in our DFT code, 2 runs (48 atoms): 190 to 257 s each on 8 vCPUs (AMD EPYC, Intel Xeon).", "HSE06 relaxation, with a search for lower states, in our DFT code, 12 runs (48 atoms): 118 to 1,613 s each on 8 vCPUs (AMD EPYC, Intel Xeon).", "HSE06 band edges of the host in our DFT code, 2 runs (8 atoms): 23 to 24 s each on 16 vCPUs (Intel Xeon).", "HSE06 relaxation of the host's own cell in our DFT code (8 atoms): 13 s on 8 vCPUs (AMD EPYC).", "DD-RSH-CAM single point, with a search for lower states, in our DFT code, 2 runs (48 atoms): 249 to 425 s each on 8 vCPUs (Intel Xeon).", "DD-RSH-CAM relaxation, with a search for lower states, in our DFT code, 12 runs (48 atoms): 200 to 2,533 s each on 8 vCPUs (AMD EPYC, Intel Xeon).", "DD-RSH-CAM band edges of the host in our DFT code, 2 runs (8 atoms): 14 to 15 s each on 16 vCPUs (AMD EPYC).", "DD-RSH-CAM relaxation of the host's own cell in our DFT code (8 atoms): 19 s on 8 vCPUs (AMD EPYC).", "HSE06 single point of a reference in our DFT code, 2 runs (1 atoms): 7 to 16 s each on 8 vCPUs (AMD EPYC).", "r²SCAN single point, with a search for lower states, in our DFT code, 6 runs (48 atoms): 49 to 351 s each on 8 vCPUs (AMD EPYC, Intel Xeon).", "r²SCAN single point of a reference in our DFT code, 2 runs (1 atoms): 3 to 5 s each on 8 vCPUs (AMD EPYC)."]}